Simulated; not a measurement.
{"material": "amorphous Sn₀.₆Hf₀.₄O₂ on Si", "family": "amorphous insulators on silicon, germanium and other cubic channels", "design": {"channel": "Si", "host": "Sn", "guest": "Hf", "share": 0.4, "nitrogen": 0}, "what": "one cell of amorphous Sn₀.₆Hf₀.₄O₂", "formula": "Hf14Sn21O70", "method": "Quenched from the melt with the learned potential PET-MAD, which also gave the vibrations, and relaxed with its cell in r²SCAN (our DFT code). The gap with vibrations is from one snapshot, so its difference from the gap at rest is noisy. A gap is at Γ. It passes over one filled level for every 20 anions, and up to as many empty ones that are spread over fewer than ten atoms. The optical permittivity is from r²SCAN in VASP.", "check_against_measurements": {"summary": "This method failed its check, against internal photoemission from one group on 12 channels and photoemission from seven groups on silicon. Between channels, a change in the insulator's conduction edge over the channel's valence edge was 0.68 eV off (root mean square), where 0.5 was allowed and predicting no change gives 0.70. A change of insulator was 0.69 eV off for electrons, against 0.64, and 0.87 for holes, against 0.92. Without silica, both were about twice as far off as predicting no change. Against internal photoemission, the conduction edges of insulators other than silica lay 0.5 eV too low on silicon, on average, and 0.5 eV too high on germanium. Barriers for holes were 0.7 eV too high on average, and Al₂O₃'s and HfO₂'s on silicon 0.9 to 2.3 eV too high. Nine of the alloy channels weren't compared, SiGe among them. The channel's gap, which the barrier for electrons subtracts, is unchecked, as are the density, the permittivity and the bonds.", "properties": {}}, "caveats": ["By our own rule, a cell is partly crystallised if its cations' strongest Bragg peak is over half a perfect crystal's. Glassy ones have 0.15 to 0.4 of it, and some lie between.", "The hybrid's gaps of these glasses can miss those of real films by about 2 eV either way. Silica's is 9.9 eV against a measured 8.9 (Afanas'ev and Stesmans, 2000)."], "quench_ps": 14.4, "partly_crystallised": false, "density_g_cm3": 6.802, "optical_permittivity_zz": 3.83, "gap_ev": {"r2scan": 2.605, "hse06": 3.657, "dielectric_dependent_pbe0": 4.505, "dielectric_dependent_pbe0_with_vibrations": 4.179}, "cations": {"Hf": {"anions_around": 6.071, "median_bond_angstrom": 2.09}, "Sn": {"anions_around": 5.476, "median_bond_angstrom": 2.05}}, "largest_force_left_ev_angstrom": 0.045, "structure_from_learned_potential": {"lattice_angstrom": [[11.449, 0.0, 0.0], [0.0, 11.449, 0.0], [0.0, 0.0, 11.449]], "sites_fractional": [["Hf", 0.2971, 0.1813, 0.8888], ["O", 0.6415, 0.6574, 0.0629], ["O", 0.1938, 0.236, 0.5583], ["Hf", 0.9543, 0.9429, 0.6546], ["O", 0.4092, 0.1537, 0.5698], ["O", 0.6895, 0.1808, 0.5004], ["O", 0.6493, 0.121, 0.0407], ["O", 0.9841, 0.6604, 0.1048], ["O", 0.9855, 0.4275, 0.6845], ["O", 0.5652, 0.7186, 0.7561], ["O", 0.8522, 0.8643, 0.7588], ["O", 0.3308, 0.2742, 0.0381], ["O", 0.6279, 0.2658, 0.2103], ["O", 0.1777, 0.9174, 0.2034], ["Sn", 0.8527, 0.889, 0.9328], ["Hf", 0.1022, 0.4326, 0.8224], ["Sn", 0.8346, 0.497, 0.7454], ["O", 0.8435, 0.6383, 0.6441], ["Hf", 0.3454, 0.543, 0.3495], ["Sn", 0.3391, 0.3349, 0.6097], ["O", 0.8121, 0.0569, 0.8979], ["Hf", 0.0855, 0.3884, 0.5412], ["Sn", 0.3653, 0.4444, 0.0292], ["O", 0.5255, 0.973, 0.7374], ["O", 0.4115, 0.5844, 0.9413], ["O", 0.1734, 0.6212, 0.2904], ["O", 0.8555, 0.0735, 0.5962], ["Sn", 0.131, 0.5497, 0.1327], ["O", 0.3321, 0.6745, 0.709], ["O", 0.9637, 0.018, 0.3466], ["O", 0.466, 0.1237, 0.9265], ["O", 0.1032, 0.8453, 0.7135], ["Sn", 0.4325, 0.8236, 0.732], ["Hf", 0.7701, 0.1693, 0.16], ["O", 0.9835, 0.4538, 0.1472], ["Sn", 0.2672, 0.6657, 0.8967], ["O", 0.0021, 0.8018, 0.2947], ["O", 0.034, 0.8832, 0.9558], ["O", 0.6885, 0.7874, 0.283], ["Sn", 0.5497, 0.7562, 0.1752], ["Hf", 0.1629, 0.9455, 0.8497], ["O", 0.2547, 0.0645, 0.754], ["Hf", 0.6243, 0.0487, 0.8748], ["Sn", 0.6064, 0.4505, 0.5069], ["Sn", 0.0545, 0.8198, 0.1177], ["Sn", 0.1752, 0.7031, 0.6403], ["O", 0.7646, 0.4795, 0.1588], ["Sn", 0.4981, 0.2037, 0.0912], ["O", 0.9449, 0.4861, 0.8974], ["O", 0.29, 0.4771, 0.1833], ["Sn", 0.2518, 0.067, 0.5761], ["Sn", 0.655, 0.7014, 0.8977], ["Hf", 0.5628, 0.077, 0.5863], ["Sn", 0.7678, 0.6911, 0.4989], ["O", 0.2015, 0.4267, 0.6809], ["O", 0.8514, 0.2857, 0.7995], ["O", 0.0192, 0.0475, 0.7888], ["O", 0.5004, 0.3861, 0.6194], ["O", 0.1295, 0.6211, 0.7998], ["O", 0.8685, 0.6098, 0.3758], ["O", 0.1952, 0.4865, 0.9726], ["O", 0.4597, 0.8456, 0.0496], ["O", 0.8625, 0.2594, 0.2908], ["O", 0.5227, 0.3871, 0.0727], ["O", 0.8851, 0.9002, 0.1192], ["O", 0.0928, 0.58, 0.5519], ["O", 0.489, 0.4305, 0.3693], ["O", 0.2786, 0.9896, 0.4092], ["Sn", 0.9476, 0.1769, 0.8943], ["O", 0.7368, 0.4051, 0.6267], ["O", 0.5442, 0.9347, 0.4924], ["O", 0.1975, 0.71, 0.0572], ["O", 0.8429, 0.8455, 0.4746], ["O", 0.2715, 0.4332, 0.4665], ["O", 0.361, 0.6868, 0.4455], ["O", 0.7572, 0.0494, 0.2883], ["O", 0.6133, 0.6242, 0.503], ["O", 0.8312, 0.716, 0.9431], ["O", 0.4927, 0.5991, 0.2338], ["O", 0.6696, 0.8822, 0.9263], ["O", 0.2443, 0.0236, 0.9904], ["O", 0.418, 0.0898, 0.1901], ["O", 0.3505, 0.2954, 0.782], ["Hf", 0.6006, 0.449, 0.2256], ["Sn", 0.7888, 0.2359, 0.6468], ["O", 0.9055, 0.2023, 0.0582], ["O", 0.4215, 0.8481, 0.2651], ["O", 0.7244, 0.535, 0.8766], ["O", 0.1097, 0.2591, 0.8808], ["Hf", 0.8577, 0.1401, 0.4232], ["O", 0.6549, 0.1482, 0.7288], ["Sn", 0.4004, 0.8553, 0.4365], ["Hf", 0.8794, 0.434, 0.2957], ["Sn", 0.1127, 0.9303, 0.3794], ["Hf", 0.8556, 0.5606, 0.0278], ["O", 0.7143, 0.4319, 0.3706], ["O", 0.0308, 0.4534, 0.3845], ["O", 0.0894, 0.0119, 0.5397], ["O", 0.9305, 0.2736, 0.5188], ["Hf", 0.042, 0.6437, 0.3983], ["O", 0.332, 0.8892, 0.6021], ["O", 0.1242, 0.7829, 0.482], ["Sn", 0.8322, 0.8869, 0.2914], ["Sn", 0.3425, 0.9495, 0.1283], ["O", 0.3065, 0.8354, 0.8605]]}, "structure_after_r2scan": {"lattice_angstrom": [[11.346, 0.089, 0.009], [0.089, 11.448, 0.06], [0.009, 0.06, 11.487]], "sites_fractional": [["Hf", 0.2965, 0.1807, 0.8873], ["O", 0.6532, 0.6607, 0.0653], ["O", 0.1915, 0.239, 0.5594], ["Hf", 0.9529, 0.9396, 0.6466], ["O", 0.41, 0.1564, 0.5671], ["O", 0.6872, 0.1804, 0.4978], ["O", 0.6522, 0.1264, 0.0351], ["O", 0.9811, 0.6621, 0.1078], ["O", 0.9835, 0.4254, 0.6879], ["O", 0.5654, 0.7182, 0.7573], ["O", 0.8491, 0.8697, 0.755], ["O", 0.3317, 0.2734, 0.0356], ["O", 0.6282, 0.2603, 0.2114], ["O", 0.1775, 0.9156, 0.2026], ["Sn", 0.8535, 0.8864, 0.9293], ["Hf", 0.1025, 0.4329, 0.8241], ["Sn", 0.8299, 0.4884, 0.7542], ["O", 0.8327, 0.6357, 0.6601], ["Hf", 0.3454, 0.5456, 0.3485], ["Sn", 0.3378, 0.338, 0.6098], ["O", 0.8135, 0.0556, 0.8974], ["Hf", 0.083, 0.3915, 0.5417], ["Sn", 0.3654, 0.4432, 0.0306], ["O", 0.5263, 0.9726, 0.7358], ["O", 0.4123, 0.5836, 0.9433], ["O", 0.1753, 0.6247, 0.2883], ["O", 0.8612, 0.0795, 0.5933], ["Sn", 0.1304, 0.5491, 0.1341], ["O", 0.3321, 0.6757, 0.7078], ["O", 0.9639, 0.0178, 0.3478], ["O", 0.4657, 0.1196, 0.9262], ["O", 0.1031, 0.8447, 0.7121], ["Sn", 0.4316, 0.8248, 0.7312], ["Hf", 0.7744, 0.1665, 0.1558], ["O", 0.9834, 0.4549, 0.1508], ["Sn", 0.267, 0.666, 0.8974], ["O", 0.0007, 0.8022, 0.2949], ["O", 0.035, 0.8802, 0.9541], ["O", 0.6906, 0.7897, 0.2834], ["Sn", 0.5531, 0.7538, 0.1764], ["Hf", 0.1611, 0.9468, 0.8463], ["O", 0.2568, 0.0649, 0.7524], ["Hf", 0.6253, 0.049, 0.8719], ["Sn", 0.6045, 0.4557, 0.5095], ["Sn", 0.0538, 0.82, 0.1175], ["Sn", 0.1726, 0.6995, 0.6413], ["O", 0.7645, 0.4773, 0.1656], ["Sn", 0.4988, 0.2019, 0.0895], ["O", 0.9438, 0.4817, 0.903], ["O", 0.2901, 0.474, 0.1848], ["Sn", 0.2528, 0.0697, 0.5743], ["Sn", 0.6566, 0.7013, 0.8981], ["Hf", 0.5633, 0.0751, 0.5838], ["Sn", 0.7702, 0.6918, 0.5108], ["O", 0.2, 0.4313, 0.6802], ["O", 0.8457, 0.2854, 0.7984], ["O", 0.0188, 0.0479, 0.7841], ["O", 0.4973, 0.3938, 0.6225], ["O", 0.1283, 0.6216, 0.8018], ["O", 0.8667, 0.6098, 0.3848], ["O", 0.1945, 0.4854, 0.9745], ["O", 0.4595, 0.8393, 0.0492], ["O", 0.865, 0.2571, 0.2838], ["O", 0.5236, 0.3852, 0.0745], ["O", 0.8839, 0.9028, 0.1185], ["O", 0.0836, 0.583, 0.5538], ["O", 0.4888, 0.4302, 0.3724], ["O", 0.2803, 0.9914, 0.4064], ["Sn", 0.9477, 0.1753, 0.8905], ["O", 0.7331, 0.4059, 0.6295], ["O", 0.5496, 0.9331, 0.4905], ["O", 0.1964, 0.7081, 0.0573], ["O", 0.8474, 0.8454, 0.4829], ["O", 0.2707, 0.4378, 0.4675], ["O", 0.3624, 0.6888, 0.443], ["O", 0.7563, 0.0495, 0.2877], ["O", 0.6134, 0.629, 0.5032], ["O", 0.8354, 0.7133, 0.9361], ["O", 0.4942, 0.5969, 0.2316], ["O", 0.669, 0.8819, 0.9262], ["O", 0.2414, 0.0226, 0.9881], ["O", 0.4177, 0.0867, 0.1856], ["O", 0.3488, 0.2963, 0.7812], ["Hf", 0.6011, 0.4416, 0.2291], ["Sn", 0.7872, 0.2374, 0.6434], ["O", 0.9097, 0.201, 0.0539], ["O", 0.426, 0.8494, 0.2649], ["O", 0.7208, 0.5312, 0.8849], ["O", 0.11, 0.2576, 0.8781], ["Hf", 0.8547, 0.143, 0.4199], ["O", 0.6555, 0.1468, 0.7248], ["Sn", 0.4045, 0.8564, 0.4353], ["Hf", 0.8804, 0.4309, 0.3022], ["Sn", 0.1152, 0.9303, 0.3791], ["Hf", 0.8531, 0.5607, 0.033], ["O", 0.7142, 0.4262, 0.3757], ["O", 0.0355, 0.4568, 0.3827], ["O", 0.0921, 0.0125, 0.538], ["O", 0.9238, 0.283, 0.5103], ["Hf", 0.0417, 0.6452, 0.3964], ["O", 0.3358, 0.8934, 0.5993], ["O", 0.124, 0.7823, 0.4813], ["Sn", 0.8327, 0.8875, 0.2922], ["Sn", 0.3426, 0.9474, 0.1251], ["O", 0.3073, 0.8349, 0.8609]]}, "run_times": ["r²SCAN and HSE06 on the channel's crystal in our DFT code (8 atoms): 26 s on 16 vCPUs (Intel Xeon).", "melt, quench and vibrations of the glass with PET-MAD, 6 runs (105 atoms): 1,326 to 1,436 s each on 4 vCPUs (Intel Xeon).", "r²SCAN relaxation of the glass in our DFT code, 6 runs (105 atoms): 171 to 917 s each on 16 vCPUs (AMD EPYC, Intel Xeon).", "levels of the glass in our DFT code, once with HSE06 and twice with dielectric-dependent PBE0, 6 runs (105 atoms): 366 to 795 s each on 16 vCPUs (AMD EPYC, Intel Xeon).", "melt and quench of the insulator on the channel with PET-MAD, 10 runs (224 atoms): 489 to 1,281 s each on 16 vCPUs (AMD EPYC, Intel Xeon).", "r²SCAN relaxation of the stack in our DFT code, 10 runs (224 atoms): 305 to 777 s each on 16 vCPUs (AMD EPYC, Intel Xeon)."]}